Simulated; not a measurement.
{"formula": "K7Nb(SO4)6", "space_group": "R-3", "property": "spin–orbit splittings at the band edges", "method": {"name": "r²SCAN with spin–orbit coupling", "program": "dft", "known_error": "In our tests on 11 semiconductors with no atom heavier than tellurium, r²SCAN's split-off energies were typically 5% under the measured ones (in Carrier and Wei, arXiv:cond-mat/0403409), while its gaps are usually too narrow, and its spin splittings have had only one test against measurement (Sakano et al., arXiv:1205.3005)."}, "notes": ["The bands, and so the gap, were made self-consistent with spin–orbit coupling, with no atom moved.", "The crystal has an inversion, which with time reversal keeps every level twofold, so no band's spins are split.", "Coordinates of k are in the reciprocal axes of the conventional cell.", "The remaining notes are on the crystal's structure and ground state.", "In a wide-gap oxide of Ti, V, Nb, Ta, Mo or W, the gap in r²SCAN is typically 0 to 15% below the measured edge of absorption, by our tests."], "caution": "Some of these results are doubtful; see the notes after them.", "structure": {"cell": {"a": 15.263, "c": 9.234}, "sites": [["K", "3a", 0, 0, 0], ["K", "18f", 0.0497, 0.447, 0.7814], ["Nb", "3b", 0, 0, 0.5], ["S", "18f", 0.0333, 0.1914, 0.7249], ["O", "18f", -0.0042, 0.7385, 0.3347], ["O", "18f", 0.0114, 0.8473, 0.1325], ["O", "18f", 0.0149, 0.9026, 0.3775], ["O", "18f", 0.0887, 0.8579, 0.7235]], "relaxed_in": "r²SCAN", "starting_structure": "a measured one from the Crystallography Open Database"}, "values": {"r²SCAN_gap_without_the_coupling_eV": 3.41, "r²SCAN_gap_with_the_coupling_eV": 3.37, "valence_top_at": "near k = (0, 0.67, 0.08)", "conduction_bottom_at": "zone-boundary point k = (0, 1, 0.5)", "valence_spin_splitting_meV": 0, "valence_spin_splitting_coefficient_α_eV_Å": 0, "conduction_spin_splitting_meV": 0, "conduction_spin_splitting_coefficient_α_eV_Å": 0}, "ground_state": {"method": "r²SCAN", "program": "dft", "energy_above_hull_meV_per_atom": 0, "magnetic_order": "none"}, "notes_on_the_results": {"notes": ["Without the coupling, the conduction edge at the zone-boundary point k = (0, 1, 0.5) has three levels within 297 meV. With it, the second pair of levels there lies 68 meV higher than the first, and the third 347 meV higher. The closest fit to one threefold level has a split-off energy of 118 meV, with the reverse of the coupling's sign in p orbitals. That doesn't count as a value, since unrelated levels can fit an energy so far under their spread by chance.", "Without the coupling, the valence edge isn't a threefold level that lies clear of the other bands, so it gets no split-off energy."]}, "run_times": {"this_property": ["r²SCAN+SOC single point with band energies (38 atoms, 3×3×3 k-mesh, with a search for the band edges over many further k-points): 30 s on 16 vCPUs (AMD EPYC)."]}}